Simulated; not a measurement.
{"formula": "La3SbO3", "space_group": "C2/m", "property": "point defect", "of": {"defect": "interstitial O"}, "method": {"name": "r²SCAN supercell at one k-point, searched from several starting structures in PBEsol, relaxed in VASP, given its energies by single points in our DFT code, corrected for its size, and set against HSE06's band edges", "program": "VASP 6.6.1 for the supercells' structures, with our DFT code for their energies, our DFT code for the band edges and the permittivity, and pydefect 0.10.1 for the correction", "known_error": "This sort of defect wasn't checked systematically, but donors' levels deeper than 0.1 eV were 0.4 eV from measured ones on average, and anion vacancies' 0.6 eV; formation energies were 0.5 eV off for Schottky and Frenkel pairs, nearly all in halides, and a like calculation of neutral oxygen vacancies was 0.8 eV off. All those tests but the oxygen vacancies' had VASP's energies for the supercells, and not our DFT code's. The cells weren't relaxed again in our DFT code, which would usually change the energies only slightly."}, "notes": ["Charges from 0 to −2 were calculated, in a supercell of 70 atoms whose images lie 12.4 Å apart. There, at one mean-value k-point, away from Γ, VASP relaxed nine defect structures with PBEsol, and then, with r²SCAN, the best at each charge that the defect held. A relaxation stops, often at its first step in the second functional, once it is predicted to gain under 4 meV more in the first or 8 meV in the second, and that gain is counted. One that runs out of steps may have up to 50 meV left. The size correction (after Kumagai and Oba) uses a static permittivity of 23 to 31 by axis.", "Only its likeliest places were calculated, so a lower one may have been missed. Only the nearest neighbours are listed, so longer bonds may be left out."], "caution": "Some of these results are doubtful; see the notes after them.", "values": {"host_band_gap_eV": 1.3, "stable_charges": [0, -1, -2], "further_charges_may_be_stable": true, "transition_levels": [{"charges": "0/-1", "above_valence_band_eV": 0.01, "below_conduction_band_eV": 1.29, "kind": "shallow acceptor"}, {"charges": "-1/-2", "above_valence_band_eV": 0.03, "below_conduction_band_eV": 1.27, "kind": "shallow acceptor"}], "formation_energy_with_fermi_level_at_valence_band_top_eV": {"0": 0.65, "-1": 0.65, "-2": 0.68}, "formation_energy_with_fermi_level_in_mid_gap_eV": -0.62, "growth_for_these_energies": {"favours_the_defect": "most", "chemical_potentials_from_elements_at_0_K_eV": {"O": -4.89}, "in_equilibrium_with": ["solid La₂O₃ from the Materials Project", "solid La₂SbO₂ from our own calculations"]}, "opposite_growth": {"chemical_potentials_from_elements_at_0_K_eV": {"O": -5.74}, "in_equilibrium_with": ["solid La₂O₃ from the Materials Project", "solid La₇Sb₄O₄ (structure by analogy)"], "adds_to_formation_energy_eV": 0.85}}, "structure": {"cell": {"a": 13.893, "b": 4.123, "c": 12.379, "beta": 118.66}, "sites": [["La", "4i", 0.1192, 0, 0.4442], ["La", "4i", 0.1279, 0, 0.8989], ["La", "4i", 0.3462, 0, 0.7933], ["Sb", "4i", 0.377, 0, 0.317], ["O", "4i", 0.064, 0, 0.2024], ["O", "4i", 0.3104, 0, 0.589], ["O", "4i", 0.3392, 0, 0.9883]], "relaxed_in": "r²SCAN", "starting_structure": "a measured one from the Crystallography Open Database"}, "ground_state": {"method": "r²SCAN", "program": "our DFT code", "energy_above_hull_meV_per_atom": 0, "magnetic_order": "none"}, "notes_on_the_results": {"notes": ["Aligned by the mean electrostatic potential, HSE06's valence-band top lies 0.09 eV below r²SCAN's, and its conduction-band bottom 0.21 eV above r²SCAN's, whose gap is 0.99 eV with the supercell's settings. These values leave out spin–orbit coupling, which narrows the ground state's gap by 0.03 eV. Unless it is said below, a deep level stays put while those edges move, so its depth changes by that edge's shift.", "The formation energies and levels are from single points in our DFT code with r²SCAN, at the same k-point, on the structures that VASP relaxed: the perfect cell's and the defect's at charges of 0, −1 and −2. The elements' energies are our DFT code's too, as the chemical potentials are. The structures, the spins, the orbitals that decide which states count and the band masses are VASP's. So are r²SCAN's own gap and band edges above.", "The level (0/−1) is shallow: no deeper state of its hole was found by a search that began in PBEsol, and a hydrogen-like model with a calculated band mass of 0.39 free-electron masses binds it by under 0.01 eV. The level (−1/−2) is shallow: no deeper state of its hole was found by a search that began in PBEsol, and a hydrogen-like model with a calculated band mass of 0.39 free-electron masses binds it by roughly 0.029 eV.", "At a charge of −2, it has 4 La at 2.46 to 2.51 Å and 4 O at 2.74 to 2.79 Å.", "From its element at 0 K, whatever else that would form, it costs 4.89 eV less.", "Much of the conduction-band bottom lies on La, whose 4f levels r²SCAN misplaces, so the defect's levels are less sure than usual. No run was made at a positive charge, since the search stops where PBEsol shows no level of the defect's own for more holes, so such a state isn't ruled out.", "O₂ is taken as no richer than at 1000 K and 1 bar, and all else is at 0 K. With the Fermi level less than 0.96 eV below the conduction-band bottom its energy is below zero, so it would form until it had pushed the Fermi level back.", "The remaining notes are on the crystal's structure and ground state.", "At its size, the gap in r²SCAN is typically 20 to 40% too narrow, by our tests, and can be under half the real one."]}, "run_times": {"this_property": ["Our DFT code, HSE06 single point with band energies (14 atoms, 54 k-points, bands at 4 k-points): 6.5 min on 16 vCPUs (AMD EPYC).", "Our DFT code, r²SCAN single point with band energies (14 atoms, 100 k-points, bands at 4 k-points): 23 s on 4 vCPUs (AMD EPYC).", "Our DFT code, r²SCAN DFPT Γ-point phonons, permittivity and Born charges with their ground state (14 atoms, 80 k-points, 405-point k-mesh for the density and further k-points of its own for the field's response): 3.0 min on 16 vCPUs (AMD EPYC).", "pydefect, finite-size charge corrections, 6 runs: 2 to 3 s each on 4 vCPUs (AMD EPYC), summing to 13 s.", "Our DFT code, r²SCAN single point, 4 runs (1 k-point): from 28 s (71 atoms) to 3.4 min (71 atoms, spin-polarised, charged cell) on 4 vCPUs (Intel Xeon), summing to 6.9 min.", "Its runs, timed or not, include those on the perfect crystal, and any on an element, but not those behind its hull of competing phases."]}}